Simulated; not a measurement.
{"formula": "MnFe2(PO4)3", "space_group": "C2/c", "property": "refractive index and optical absorption", "method": {"name": "r²SCAN+U by independent particles, moved to HSE06's gap, without excitons, local fields, phonons or spin–orbit coupling", "program": "dft", "known_error": "We have no test on magnets, and in our tests on 54 other crystals with direct gaps over 1.2 eV, it missed the refractive index measured below the gap by 3% on average."}, "notes": ["The onsets share the error of HSE06's gap. In our tests on 44 magnetic insulators of 3d metals, HSE06 missed the measured gap, mostly an edge of absorption, by 0.7 eV on average, and was usually too wide.", "Coordinates of k are in the reciprocal axes of the conventional cell.", "The remaining notes are on the crystal's structure and ground state.", "In our tests on oxides, the gap in r²SCAN with a U missed measured ones by 0.5 eV on average, and was about as often too wide as too narrow.", "r²SCAN+U can choose the wrong magnetic order, or give one to a crystal that really has none.", "With a U, an order of the d orbitals can distort a crystal far more than it really does."], "caution": "Some of these results are doubtful; see the notes after them.", "structure": {"cell": {"a": 14.056, "b": 8.585, "c": 8.668, "beta": 124.9}, "sites": [["Mn", "4c", 0.25, 0.25, 0], ["Fe", "8f", 0.1108, 0.2483, 0.1615], ["P", "4e", 0, 0.5459, 0.25], ["P", "8f", 0.1525, 0.092, 0.5342], ["O", "8f", 0.0287, 0.1318, 0.4609], ["O", "8f", 0.0568, 0.4477, 0.1793], ["O", "8f", 0.0965, 0.3467, 0.9091], ["O", "8f", 0.1762, 0.0892, 0.0602], ["O", "8f", 0.1809, 0.1375, 0.3961], ["O", "8f", 0.2299, 0.1651, 0.7311]], "relaxed_in": "r²SCAN+U (U = 1.7 eV on Mn and 2.5 eV on Fe)", "starting_structure": "a calculated one from the Alexandria database"}, "values": {"refractive_index_at_long_wavelengths": 1.9, "electronic_permittivity": 3.6, "refractive_index_at_589_nm": 2.07, "refractive_index_at_589_nm_by_polarisation": {"at 20° from c": 1.85, "along b": 2.14, "at 15° from a": 2.2}, "birefringence_at_long_wavelengths": 0.195, "birefringence_at_589_nm": 0.356, "abbe_number": null, "onset_of_direct_absorption_at_1_per_μm_eV": 2.32, "onset_above_band_gap_eV": 0.07, "onset_of_direct_absorption_at_10_per_μm_eV": 2.57, "direct_absorption_at_589_nm_per_μm": 0, "efficiency_of_an_ideal_solar_cell_0.5_μm_thick_by_direct_absorption_percent": 15.9}, "ground_state": {"method": "r²SCAN+U", "program": "dft", "energy_above_hull_meV_per_atom": 50, "magnetic_order": "ferrimagnetic", "kind_of_order_is_decided_in_this_method": false}, "notes_on_the_results": {"notes": ["Every transition is moved up by 1.32 eV, which makes the least direct gap 2.25 eV, as in HSE06. That is also its band gap.", "The transition across r²SCAN+U's least direct gap, at the zone-boundary point k = (0.5, 0.5, −0.5), is forbidden or nearly so: its Kane energy 2|p|²/m is under 0.01 eV. No transition at that point up to 3.0 eV higher has a mean Kane energy of 1 eV.", "The polarisations' onsets lie close together: their spread, from where one reaches 1 per μm to where all do, is 0.07 eV.", "Up to 9 eV, the mean ε₂, smoothed by 0.1 eV, has peaks of 1.7 at 2.7 eV and 2.4 at 4.6 eV.", "The mean index rises by 0.2646 from 656 to 486 nm, for an Abbe number of 4.0, which doesn't count, since the crystal absorbs at or near those wavelengths.", "Sunlight (AM1.5G) offers 9.8 mA/cm² above the band gap of 2.25 eV, of which a film 500 nm thick on a mirror, with no reflection at its front, absorbs 8.9. With only the radiative loss of a perfect absorber with that gap, a film's efficiency would be 15.9%. That is as uncertain as the absorption near the edge.", "The shift exceeds the gap that it corrects, so the strength of the absorption near the edge is uncertain. Where that absorption is strong, the index is uncertain too, even at long wavelengths. In a magnet one shift for all transitions is crude, and those within an ion's own shell, which colour many such crystals, are missing.", "The remaining notes are on the crystal's structure and ground state.", "The crystal's relaxation began in space group R-3c with 36 atoms in the primitive cell, and didn't keep that symmetry.", "The magnetic order is undecided, since the states that were compared may fill their orbitals differently.", "Against the structure on which the magnetic orders were first compared, the lowest one's relaxation strains the crystal by up to 4.6% and shifts atoms by up to 0.35 Å."]}, "run_times": {"this_property": ["HSE06 single point with band energies (36 atoms, 3×3×3 k-mesh, bands at 9 k-points, spin-polarised): 1.8 min on 32 vCPUs (AMD EPYC).", "r²SCAN+U single point with independent-particle optics (36 atoms, 5×5×5 k-mesh, 270 bands, k·p interpolation between the k-points, spin-polarised): 7.1 min on 16 vCPUs (AMD EPYC).", "r²SCAN+U single point with independent-particle optics (36 atoms, 5×5×5 k-mesh, 1 k-point for the optics, 75 empty bands, spin-polarised): 5.0 min on 16 vCPUs (AMD EPYC).", "Together these used 4.2 vCPU-hours."]}}